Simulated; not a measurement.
{"formula": "Y4Fe3IrSi4", "space_group": "P-4m2", "property": "relaxed structure and formation energy", "method": {"name": "r²SCAN", "program": "dft", "known_error": "On magnetic metals in our tests, it missed measured formation enthalpies by 0.08 eV per atom and volumes by 2% on average. Its competing phases and elements may have used any of our builds. Put on one zero, their energies agreed within 0.13 meV per atom in nine of ten, but about one magnetic run in fifty ended in another state."}, "notes": ["A learned potential took the relaxation's first steps, and DFT finished it. No distortion of lower symmetry was looked for, except any that an order of spins or orbitals brings, so the crystal may be unstable against one.", "The values with spin–orbit coupling rest on a further run, with no atom moved and the spins started along c. All the others leave it out.", "The hull is built from a list of measured and predicted phases of these elements, in the same method. Most of those were relaxed by a learned potential and then loosely by DFT, which in a few left the potential's cell as it was.", "In our tests the cohesive energies of 22 transition metals missed by 0.4 eV per atom on average, and a compound carries its elements' errors in proportion.", "The states at the Fermi level are averaged over about 0.1 eV.", "A label such as Y1 counts that element's sites, in the structure's order.", "The formation energy is relative to hcp Y (ferromagnetic in r²SCAN, unlike the real metal; the moments lower that metal by about 40 meV per Y atom), ferromagnetic bcc Fe, fcc Ir and diamond Si.", "Our list of phases has no other structure of this formula, so none was compared.", "r²SCAN puts the magnetic metals Cr, Fe and Co too low in energy beside many of their compounds, so one that has been made can seem unstable, most of all where that element is among its competing phases. In our tests, the formation energies of CoSb, Co₂P, Zr₂Co, HfCo₂, FeGe, FeSi and Cr₃Si lay about 0.1 to 0.2 eV per atom above measured ones, but those of Pt's alloys with Cr or Fe (CrPt₃, FePt, FePt₃ and Fe₃Pt) lay about as far below.", "r²SCAN can give a metal moments that are too large, or that the real one lacks, and can choose the wrong order."], "caution": "Some of these results are doubtful; see the notes after them.", "values": {"formation_energy_eV_per_atom": -0.668, "energy_above_hull_meV_per_atom": 69, "cohesive_energy_eV_per_atom": 5.36, "band_gap_eV": 0.0, "states_at_fermi_level_per_eV_per_atom": 0.57, "unenhanced_sommerfeld_coefficient_mJ_per_K2_per_mol_of_atoms": 1.35, "density_g_per_cm3": 6.26, "volume_Å3_per_atom": 18.29, "magnetic_order": "ferrimagnetic", "kind_of_order_is_decided_in_this_method": true, "net_moment_μB_per_formula_unit": 0.46, "formation_energy_with_spin_orbit_eV_per_atom": -0.666, "band_gap_with_spin_orbit_eV": 0.0, "states_at_fermi_level_with_spin_orbit_per_eV_per_atom": 0.58, "dimensions_of_bonding": 3, "is_polar": false, "nearest_neighbours_Å": {"Fe–Si": 2.39, "Ir–Si": 2.39, "Y–Fe": 2.96, "Y–Si": 2.99}, "neighbours": {"Y1": "6 Si (4 at 2.99, 1 at 3.25 and 1 at 3.54 Å), 4 Fe at 2.99 Å and 4 Y at 3.70 Å", "Y2": "2 Fe at 2.96 Å, 2 Ir at 2.96 Å, 6 Si (4 at 3.00, 1 at 3.22 and 1 at 3.44 Å) and 4 Y at 3.70 Å", "Fe1 and Fe2": "4 Si at 2.42 Å, 4 Fe at 2.86 Å and 4 Y at 2.99 Å", "Fe3": "4 Si at 2.39 Å, 4 Ir at 2.86 Å and 4 Y at 2.96 Å", "Ir": "4 Si at 2.39 Å, 4 Fe at 2.86 Å and 4 Y at 2.96 Å", "Si1": "2 Fe at 2.39 Å, 2 Ir at 2.39 Å and 5 Y (4 at 3.00 and 1 at 3.25 Å) [1 more Y at 3.44 Å]", "Si2": "4 Fe at 2.42 Å and 5 Y (4 at 2.99 and 1 at 3.22 Å) [1 more Y at 3.54 Å]"}, "shortest_distances_of_other_pairs_Å": {"Si–Si": 3.82}, "lowest_mixture_of_other_formulas": [{"formula": "YSi", "space_group": "Cmcm", "share_of_atoms": 0.333, "formation_energy_eV_per_atom": -0.9, "structure_is_from": "the Materials Project"}, {"formula": "Y3Ir2Si2", "space_group": "Cmcm", "share_of_atoms": 0.292, "formation_energy_eV_per_atom": -1.074, "structure_is_by_analogy": true}, {"formula": "YFe3Si2", "space_group": "P6_3/mmc", "share_of_atoms": 0.25, "formation_energy_eV_per_atom": -0.491, "structure_is_from": "Alexandria"}, {"formula": "Fe", "share_of_atoms": 0.125}], "energy_above_that_mixture_meV_per_atom": 69}, "structure": {"cell": {"a": 4.041, "c": 13.435}, "sites": [["Y", "2g", 0, 0.5, 0.164], ["Y", "2g", 0, 0.5, 0.6613], ["Fe", "1a", 0, 0, 0], ["Fe", "1b", 0.5, 0.5, 0], ["Fe", "1c", 0.5, 0.5, 0.5], ["Ir", "1d", 0, 0, 0.5], ["Si", "2g", 0, 0.5, 0.4056], ["Si", "2g", 0, 0.5, 0.9007]], "relaxed_in": "r²SCAN", "before_relaxation": {"source": "a calculated one, made by putting other elements into a structure from the Materials Project or the Crystallography Open Database and relaxing it with the learned potential PET-OMat", "space_group": "P-4m2", "cell": {"a": 4.034, "c": 13.331}, "sites": [["Y", "2g", 0, 0.5, 0.1535], ["Y", "2g", 0, 0.5, 0.6653], ["Fe", "1a", 0, 0, 0], ["Fe", "1b", 0.5, 0.5, 0], ["Fe", "1c", 0.5, 0.5, 0.5], ["Ir", "1d", 0, 0, 0.5], ["Si", "2g", 0, 0.5, 0.4024], ["Si", "2g", 0, 0.5, 0.912]]}}, "notes_on_the_results": {"notes": ["In its magnetic order, a distortion strains the crystal by up to 0.5%, which is averaged out in the structure that is given."]}, "run_times": {"relaxation_and_ground_state": ["r²SCAN single point (12 atoms, 50 k-points, spin-polarised): 2.5 min on 4 vCPUs (AMD EPYC 9R45).", "r²SCAN relaxation (12 atoms, 243 k-points, spin-polarised, 6 steps): 93 s on 4 vCPUs (AMD EPYC).", "r²SCAN relaxation, 4 runs (spin-polarised): from 28 s (12 atoms, 196 k-points, 5 steps) to 2.8 min (24 atoms, 100 k-points, 12 steps) on 16 vCPUs (AMD EPYC), summing to 6.0 min.", "r²SCAN single point, 9 runs (12 atoms, light settings): from 13 s (144 k-points) to 39 s (128 k-points, spin-polarised) on 4 vCPUs (AMD EPYC), summing to 4.3 min.", "r²SCAN single point, 17 runs (spin-polarised): from 18 s (24 atoms, 72 k-points, light settings) to 2.2 min (24 atoms, 196 k-points) on 16 vCPUs (AMD EPYC), summing to 12 min.", "r²SCAN single point with band energies (24 atoms, 196 k-points, bands at 98 k-points, spin-polarised): 3.0 min on 16 vCPUs (AMD EPYC).", "r²SCAN single point with density of states (24 atoms, 64 k-points, 512-point k-mesh for the density of states, spin-polarised): 85 s on 16 vCPUs (AMD EPYC).", "r²SCAN+SOC single point with density of states (24 atoms, 64 k-points, 512-point k-mesh for the density of states): 3.4 min on 16 vCPUs (AMD EPYC).", "Together these used 7.6 vCPU-hours."]}}